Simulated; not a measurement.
{"formula": "Ti3O3N2", "space_group": "Cm", "property": "Raman spectrum", "method": {"name": "harmonic modes at Γ, from force constants, Born charges and Raman tensors by perturbation theory in r²SCAN, with Placzek's formula for a powder's areas at 532 nm and 300 K, off resonance", "program": "The DFT code, with our own scripts for the modes, their symmetries and their areas", "known_error": "In our tests on 40 insulators, half of 110 measured Raman lines were met within 1.4%, and nine in ten within 7%; the line of largest area was the one that is measured strongest in 8 of 10 crystals (whose spectra we took from memory), and no efficiency was set against a measured one."}, "notes": ["Strongest means of largest area. Widths aren't calculated, and a narrow line may stand taller.", "Only a few kinds of bond are examined in naming a mode's motion, so it may also stretch others.", "Stability away from Γ wasn't calculated.", "The remaining notes are on the crystal's structure and ground state.", "The gap in r²SCAN is typically 20 to 30% too narrow, by our tests."], "caution": "Some of these results are doubtful; see the notes after them.", "structure": {"cell": {"a": 9.812, "b": 3.777, "c": 9.899, "beta": 90.57}, "sites": [["Ti", "2a", 0, 0, 0], ["Ti", "2a", 0.0079, 0, 0.3932], ["Ti", "2a", 0.0652, 0, 0.6951], ["Ti", "2a", 0.675, 0, 0.1936], ["Ti", "2a", 0.7204, 0, 0.4966], ["Ti", "2a", 0.73, 0, 0.8882], ["O", "2a", 0.1121, 0, 0.1842], ["O", "2a", 0.5503, 0, 0.0184], ["O", "2a", 0.6155, 0, 0.6898], ["O", "2a", 0.8186, 0, 0.3256], ["O", "2a", 0.909, 0, 0.8215], ["O", "2a", 0.9099, 0, 0.559], ["N", "2a", 0.1694, 0, 0.8663], ["N", "2a", 0.1708, 0, 0.5209], ["N", "2a", 0.5591, 0, 0.3649], ["N", "2a", 0.8192, 0, 0.0599]], "relaxed_in": "r²SCAN", "starting_structure": "a calculated one from the Alexandria database"}, "values": {"lines_allowed_by_symmetry": 45, "strongest_line_cm-1": 201, "strongest_line_percent_of_area": 12, "strongest_line_efficiency_1e-9_per_cm_per_sr": 1500, "total_efficiency_1e-9_per_cm_per_sr": 13000, "lines": [{"frequency_cm-1": 129, "symmetry": "A′", "area_percent_of_strongest": 8, "kinetic_energy_and_motion": "Ti 69%, O 17%"}, {"frequency_cm-1": 138, "symmetry": "A″", "area_percent_of_strongest": 20, "kinetic_energy_and_motion": "Ti 69%, O 30%"}, {"frequency_cm-1": 139, "symmetry": "A″", "area_percent_of_strongest": 3, "kinetic_energy_and_motion": "Ti 67%, O 26%"}, {"frequency_cm-1": 161, "symmetry": "A′", "area_percent_of_strongest": 13, "kinetic_energy_and_motion": "Ti 83%"}, {"frequency_cm-1": 161, "symmetry": "A″", "area_percent_of_strongest": 3, "kinetic_energy_and_motion": "O 43%, Ti 39%, N 18%"}, {"frequency_cm-1": 177, "symmetry": "A′", "area_percent_of_strongest": 8, "kinetic_energy_and_motion": "Ti 89%"}, {"frequency_cm-1": 186, "symmetry": "A″", "area_percent_of_strongest": 2, "kinetic_energy_and_motion": "Ti 79%, O 17%"}, {"frequency_cm-1": 201, "symmetry": "A″", "area_percent_of_strongest": 100, "kinetic_energy_and_motion": "Ti 58%, O 28%"}, {"frequency_cm-1": 225, "symmetry": "A′", "area_percent_of_strongest": 19, "kinetic_energy_and_motion": "Ti 84%"}, {"frequency_cm-1": 229, "symmetry": "A″", "area_percent_of_strongest": 31, "kinetic_energy_and_motion": "Ti 73%, O 23%"}, {"frequency_cm-1": 237, "symmetry": "A′", "area_percent_of_strongest": 12, "kinetic_energy_and_motion": "Ti 77%, O 16%"}, {"frequency_cm-1": 245, "symmetry": "A′", "area_percent_of_strongest": 17, "kinetic_energy_and_motion": "Ti 48%, O 37%, N 16%; stretches Ti–N and Ti–O"}, {"frequency_cm-1": 252, "symmetry": "A″", "area_percent_of_strongest": 89, "kinetic_energy_and_motion": "Ti 69%, O 30%"}, {"frequency_cm-1": 263, "symmetry": "A′", "area_percent_of_strongest": 23, "kinetic_energy_and_motion": "Ti 58%, O 30%"}, {"frequency_cm-1": 270, "symmetry": "A″", "area_percent_of_strongest": 3, "kinetic_energy_and_motion": "O 72%, Ti 22%"}, {"frequency_cm-1": 275, "symmetry": "A′", "area_percent_of_strongest": 8, "kinetic_energy_and_motion": "O 48%, Ti 42%"}, {"frequency_cm-1": 305, "symmetry": "A″", "area_percent_of_strongest": 5, "kinetic_energy_and_motion": "N 53%, O 30%, Ti 17%"}, {"frequency_cm-1": 309, "symmetry": "A′", "area_percent_of_strongest": 9, "kinetic_energy_and_motion": "O 59%, Ti 25%, N 16%; stretches Ti–O"}, {"frequency_cm-1": 311, "symmetry": "A′", "area_percent_of_strongest": 16, "kinetic_energy_and_motion": "O 67%, Ti 29%"}, {"frequency_cm-1": 324, "symmetry": "A′", "area_percent_of_strongest": 8, "kinetic_energy_and_motion": "Ti 55%, O 40%; stretches Ti–O"}, {"frequency_cm-1": 341, "symmetry": "A′", "area_percent_of_strongest": 8, "kinetic_energy_and_motion": "O 53%, Ti 37%; stretches Ti–O"}, {"frequency_cm-1": 377, "symmetry": "A′", "area_percent_of_strongest": 10, "kinetic_energy_and_motion": "O 46%, Ti 40%; stretches Ti–O"}, {"frequency_cm-1": 397, "symmetry": "A′", "area_percent_of_strongest": 17, "kinetic_energy_and_motion": "Ti 59%, O 25%, N 15%"}, {"frequency_cm-1": 418, "symmetry": "A″", "area_percent_of_strongest": 6, "kinetic_energy_and_motion": "O 55%, N 25%, Ti 20%; stretches Ti–O"}, {"frequency_cm-1": 419, "symmetry": "A′", "area_percent_of_strongest": 15, "kinetic_energy_and_motion": "O 59%, N 23%, Ti 18%; stretches Ti–O"}, {"frequency_cm-1": 441, "symmetry": "A′", "area_percent_of_strongest": 36, "kinetic_energy_and_motion": "O 55%, Ti 25%, N 20%"}, {"frequency_cm-1": 456, "symmetry": "A′", "area_percent_of_strongest": 6, "kinetic_energy_and_motion": "Ti 59%, O 29%"}, {"frequency_cm-1": 467, "symmetry": "A″", "area_percent_of_strongest": 18, "kinetic_energy_and_motion": "O 71%, N 21%; stretches Ti–O"}, {"frequency_cm-1": 474, "symmetry": "A′", "area_percent_of_strongest": 11, "kinetic_energy_and_motion": "O 58%, Ti 23%, N 19%; stretches Ti–O"}, {"frequency_cm-1": 486, "symmetry": "A′", "area_percent_of_strongest": 7, "kinetic_energy_and_motion": "O 51%, N 30%, Ti 19%; stretches Ti–O"}, {"frequency_cm-1": 496, "symmetry": "A′", "area_percent_of_strongest": 61, "kinetic_energy_and_motion": "N 43%, Ti 33%, O 25%; stretches Ti–N and Ti–O"}, {"frequency_cm-1": 516, "symmetry": "A″", "area_percent_of_strongest": 11, "kinetic_energy_and_motion": "N 66%, O 25%; stretches Ti–N"}, {"frequency_cm-1": 531, "symmetry": "A′", "area_percent_of_strongest": 7, "kinetic_energy_and_motion": "O 46%, N 41%"}, {"frequency_cm-1": 541, "symmetry": "A′", "area_percent_of_strongest": 11, "kinetic_energy_and_motion": "N 43%, O 43%"}, {"frequency_cm-1": 563, "symmetry": "A′", "area_percent_of_strongest": 12, "kinetic_energy_and_motion": "N 75%, O 20%; stretches Ti–N"}, {"frequency_cm-1": 580, "symmetry": "A′", "area_percent_of_strongest": 15, "kinetic_energy_and_motion": "O 50%, N 34%, Ti 16%; stretches Ti–O and Ti–N"}, {"frequency_cm-1": 599, "symmetry": "A′", "area_percent_of_strongest": 44, "kinetic_energy_and_motion": "N 53%, O 35%; stretches Ti–N and Ti–O"}, {"frequency_cm-1": 604, "symmetry": "A″", "area_percent_of_strongest": 19, "kinetic_energy_and_motion": "O 63%, N 35%; stretches Ti–O"}, {"frequency_cm-1": 623, "symmetry": "A″", "area_percent_of_strongest": 38, "kinetic_energy_and_motion": "N 65%, O 33%; stretches Ti–N"}, {"frequency_cm-1": 670, "symmetry": "A″", "area_percent_of_strongest": 67, "kinetic_energy_and_motion": "N 67%, O 32%; stretches Ti–N"}, {"frequency_cm-1": 675, "symmetry": "A′", "area_percent_of_strongest": 19, "kinetic_energy_and_motion": "O 53%, N 44%; stretches Ti–O"}, {"frequency_cm-1": 700, "symmetry": "A′", "area_percent_of_strongest": 3, "kinetic_energy_and_motion": "N 63%, O 23%; stretches Ti–N"}, {"frequency_cm-1": 740, "symmetry": "A′", "area_percent_of_strongest": 2, "kinetic_energy_and_motion": "O 65%, N 28%; stretches Ti–O"}, {"frequency_cm-1": 761, "symmetry": "A′", "area_percent_of_strongest": 2, "kinetic_energy_and_motion": "O 54%, N 34%; stretches Ti–O"}, {"frequency_cm-1": 828, "symmetry": "A′", "area_percent_of_strongest": 2, "kinetic_energy_and_motion": "N 78%, O 16%; stretches Ti–N"}], "optical_modes_by_where_symmetry_allows_them": {"Raman and infrared": "30A′ + 15A″"}, "mean_electronic_permittivity": 7.68}, "ground_state": {"method": "r²SCAN", "program": "dft", "energy_above_hull_meV_per_atom": 36, "magnetic_order": "none"}, "notes_on_the_results": {"notes": ["The line at 252 cm⁻¹ is 89% as strong as the strongest, so a small error could make them change places.", "In the vibration at 201 cm⁻¹, with the largest move of an atom taken as 0.1 Å, the first-order changes of length include −0.05 to +0.05 Å for Ti–N (1.88 to 2.13 Å long, and changing most at 1.99) and −0.04 to +0.04 Å for Ti–O (1.88 to 2.25 Å long, and changing most at 1.96).", "For the three strongest lines, the sites with at least 15% of the kinetic energy are: Ti6 (28%) in the A″ line at 201 cm⁻¹; Ti5 (34%), Ti2 (22%) and O4 (21%) in the A″ line at 252 cm⁻¹; N2 (38%), O3 (22%) and N3 (16%) in the A″ line at 670 cm⁻¹. An element's sites are numbered in the structure's order.", "With a least direct gap of only 2.12 eV in r²SCAN, the Raman strengths are rough, and in our test a gap of 1.2 eV gave ZnO the wrong strongest line. They grow fast as a gap narrows, so any error in the gap shows in them, and a laser of 2.33 eV that is near the real gap, or above it, gives other strengths, by resonance.", "Polar modes are given at their transverse frequencies, with only the Raman area that is scattered within about 15 cm⁻¹ of those. Their longitudinal and oblique waves scatter at other frequencies, up to 896 cm⁻¹, and are left out of the lines, the total and the shares.", "The remaining notes are on the crystal's structure and ground state.", "Another structure of this formula, one from the Materials Project in space group Cm too but with its atoms arranged differently, lies 26 meV per atom below the crystal."]}, "run_times": {"this_property": ["r²SCAN DFPT Γ-point phonons, permittivity and Born charges with their ground state (16 atoms, 80 k-points, further k-points of its own for the field's response): 61 s on 16 vCPUs (AMD EPYC).", "r²SCAN DFPT Raman tensors and χ⁽²⁾ with their ground state (16 atoms, 108 k-points, 324-point k-mesh for the density and further k-points of its own for the field's response): 3.4 min on 16 vCPUs (Intel Xeon).", "Together these used 71 vCPU-minutes."]}}